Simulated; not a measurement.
{"material": "amorphous SiO₂/largely crystalline HfO₂ with an oxide layer of 75% C and 25% Dy", "family": "dipole layers between amorphous silica and largely crystalline hafnia", "design": {"dopant": "Dy", "codopant": "C", "share": 75}, "added_cations_1e14_per_cm2": {"C": 5.44, "Dy": 1.81}, "method": "Learned potentials made this structure. NEP89 quenched the two films, and PET-MAD relaxed them, and then, with every mass set to 25 u, melted the middle of the stack at 5000 K, held it at 3200 K for 4.5 ps, cooled it to 1400 K in 9 ps and then to 100 K, and relaxed it. r²SCAN in our DFT code at 500 eV (PAW, Γ point, dipole correction) then relaxed it for up to 12 steps, towards 0.12 eV/Å. Atoms tagged 0 stayed where the potentials put them, and those tagged 2 moved as one body. The undoped stacks' and crystalline oxides' values were calculated beforehand in our DFT code, with the same PAW files. A threshold shift is the vacuum step of a blank, which is the same stack with a layer of HfO₂, less this stack's. The learned potential is poor for open 4f shells, so it melted Y in place of Dy, and only the DFT relaxation tells the two apart. There Dy is trivalent, with its 4f electrons held in the core, so their levels are left out of the gap. In trials with C alone, no chain of bonds joined the silica to the hafnia in 12 of 16 cells. The shift of such a cell is that of two separate faces with the oxide between them, and not of a bonded gate stack. About half of the carbon was free CO₂.", "check_against_measurements": "This method missed its check: for six elements, differences between mean shifts were 0.32 V off, where 0.25 was allowed and predicting no change gives 0.44. That supports a large change's direction, and not its size. The other quantities are unchecked. No measured shift was compared for C. Measured with Dy alone, in other stacks: about −0.25 V from a 1 nm cap, of which an unknown share reached the interface (Van Elshocht et al., Journal of Vacuum Science and Technology B 27, 209, 2009).", "limits": "There is no silicon channel, gate metal or fixed charge, and the layer was put at the interface by hand. The potentials have no explicit long-range electrostatics. PET-MAD's energies favour large dipoles more than r²SCAN's do, so it probably exaggerates differences between layers. The slab's free faces can set its gap. The melt's height is fixed by an assumed volume for each oxide, which the added thickness mostly repeats.", "note": "This is one small glass. Its step scatters from glass to glass by 0.6 to 1.2 V, depending on the layer, so only the mean of many is a prediction. A state's shares are as our DFT code divides it among the atoms, and another division would give other shares.", "caution": "Some of these results are doubtful; see the notes after them.", "zero_of_the_shifts": "The blank only adds HfO₂ to HfO₂, which should shift nothing, yet its vacuum step lies 0.26 ± 0.05 V from that of the stack with no layer, for an unknown cause. So the zero of these shifts is unsure by about that much, and those from the blank were mostly more negative than the measured ones.", "r2SCAN": {"vacuum_step_hafnia_less_silica_eV": -0.964, "slab_gap_eV": 4.284, "highest_filled_state_shares": {"O": 0.95, "Si": 0.0, "Hf": 0.02, "C": 0.01, "Dy": 0.02}, "lowest_empty_state_shares": {"O": 0.4, "Si": 0.0, "Hf": 0.6, "C": 0.0, "Dy": 0.0}, "threshold_shift_V": -0.62, "largest_force_left_eV_per_angstrom": 0.665, "dopants": {"C": {"effective_coordination_number": 2.33, "oxygen_bond_angstrom": 1.201, "share_of_its_oxygens_on_Si": 0.0, "share_of_its_oxygens_on_Hf": 0.21}, "Dy": {"effective_coordination_number": 5.24, "oxygen_bond_angstrom": 2.279, "share_of_its_oxygens_on_Si": 0.23, "share_of_its_oxygens_on_Hf": 0.38}}, "Si_O_Si_bridges": 47, "oxygens_on_one_Si": 2, "O_O_bonds": 0}, "structure_from_the_learned_potentials": {"cell_angstrom": [10.5, 10.5, 30.0], "elements": "O O Si O O O O Si O O O Si O O O Si O Si Si O O O O O O O Si O Si Si O O O Si O O Si O Si O Si O O O O Si O O Si O Si O O O O Si O O Si O O Si Si O O Si Si O Si Si O O O Hf O Hf O Hf Hf Hf Hf Hf O O O O O Hf O O O O O O O Hf O Hf O Hf O Hf O O Hf O Hf O Hf O O O Hf O O O O Hf O O O O O Hf O Hf Hf O O O Hf O Hf O O O O Hf O Hf O O O O C C O C O O O O C O C C O Dy O O O Dy O O O O O", "tags": "01110110011110011111010011011001010100000110011000001100011110110000110111122212122222121112121122212221112212111122212212121121121111112222212111111111111111111111111", "positions_angstrom": [[8.967, 6.445, 8.231], [9.869, 0.042, 12.688], [2.223, 2.844, 11.669], [4.994, 6.666, 9.886], [9.405, 0.626, 8.117], [8.375, 6.361, 12.454], [9.278, 4.941, 10.383], [9.169, 3.607, 6.362], [5.308, 5.463, 5.403], [5.406, 3.103, 13.261], [7.823, 9.056, 12.566], [7.506, 7.603, 11.905], [3.454, 7.798, 11.702], [7.286, 8.563, 7.994], [1.901, 3.538, 7.644], [0.723, 0.391, 11.88], [8.349, 0.165, 10.527], [2.043, 4.371, 9.028], [9.592, 10.365, 9.508], [2.817, 9.474, 9.733], [4.008, 9.13, 7.483], [3.643, 4.676, 9.149], [6.119, 5.39, 7.835], [0.86, 5.498, 8.904], [4.578, 10.24, 11.445], [7.47, 1.258, 12.815], [3.455, 10.267, 8.479], [7.568, 3.843, 11.998], [3.207, 9.34, 11.303], [6.698, 5.622, 6.284], [3.082, 10.198, 5.321], [0.425, 0.328, 10.279], [2.336, 0.606, 7.655], [8.328, 0.043, 12.157], [7.866, 4.524, 5.936], [1.059, 1.911, 12.261], [9.377, 0.523, 6.49], [7.292, 7.122, 5.928], [1.704, 3.716, 6.041], [3.676, 7.601, 5.188], [1.979, 0.696, 6.06], [1.966, 9.896, 12.194], [5.953, 7.399, 12.249], [3.804, 6.419, 7.368], [4.608, 0.813, 9.002], [4.225, 4.245, 13.383], [5.979, 2.038, 10.905], [8.884, 2.026, 6.037], [8.414, 7.812, 8.905], [9.402, 3.874, 7.947], [4.685, 5.792, 8.559], [0.396, 0.261, 5.912], [1.633, 3.689, 10.432], [1.273, 4.806, 15.949], [2.661, 4.949, 5.478], [9.754, 5.168, 8.852], [0.123, 4.007, 5.679], [9.938, 4.369, 12.998], [6.627, 2.583, 12.3], [4.437, 5.357, 12.21], [7.698, 7.587, 10.313], [7.172, 8.71, 6.36], [8.846, 4.862, 11.953], [3.374, 1.952, 11.007], [8.358, 9.813, 5.991], [4.127, 9.036, 5.867], [3.829, 6.07, 5.785], [2.122, 2.226, 5.484], [4.689, 6.767, 11.488], [4.692, 1.144, 10.594], [5.762, 9.239, 5.694], [9.684, 8.784, 9.155], [7.44, 4.272, 21.17], [7.435, 2.978, 19.411], [3.938, 1.706, 21.026], [3.901, 9.368, 23.278], [0.4, 5.487, 24.757], [2.148, 1.532, 24.381], [3.855, 8.219, 18.742], [7.396, 4.124, 23.288], [5.832, 5.617, 20.698], [2.149, 6.784, 24.386], [9.139, 5.534, 22.806], [7.401, 7.932, 24.812], [9.137, 0.283, 22.794], [0.399, 7.93, 24.808], [3.97, 9.609, 21.193], [0.399, 4.121, 23.283], [7.263, 9.507, 21.158], [3.495, 6.83, 17.33], [7.301, 1.471, 20.712], [5.652, 8.254, 22.997], [6.248, 1.677, 16.018], [2.148, 5.533, 22.802], [0.181, 6.804, 20.544], [1.9, 5.838, 20.694], [7.396, 2.679, 24.81], [7.398, 9.37, 23.278], [9.145, 3.008, 22.994], [9.221, 5.551, 20.709], [9.148, 8.254, 22.994], [0.398, 9.369, 23.279], [7.393, 0.237, 24.752], [0.384, 4.227, 21.102], [7.196, 8.426, 19.473], [5.676, 8.478, 16.101], [9.144, 1.533, 24.38], [5.647, 3.007, 22.996], [2.365, 0.289, 20.585], [5.65, 5.536, 22.804], [5.376, 1.833, 19.023], [8.431, 7.68, 15.069], [0.411, 3.235, 19.068], [1.943, 2.083, 19.668], [3.9, 0.234, 24.751], [2.15, 3.004, 22.991], [0.399, 2.677, 24.803], [9.092, 0.209, 20.586], [5.646, 0.284, 22.792], [3.899, 7.928, 24.808], [3.72, 3.269, 17.512], [2.149, 8.254, 22.994], [5.405, 7.157, 19.519], [5.65, 6.783, 24.39], [5.675, 9.624, 18.908], [3.807, 3.217, 19.588], [5.647, 1.53, 24.381], [5.77, 4.275, 19.256], [3.892, 4.682, 21.071], [0.391, 0.236, 24.75], [5.508, 0.443, 20.609], [9.536, 1.915, 19.679], [3.058, 5.001, 16.599], [7.62, 6.776, 20.589], [2.296, 1.106, 16.529], [0.477, 10.05, 21.027], [7.396, 5.487, 24.768], [9.148, 6.784, 24.39], [3.896, 2.676, 24.81], [3.899, 4.12, 23.285], [2.146, 0.281, 22.798], [0.729, 1.704, 15.095], [3.899, 5.486, 24.76], [2.748, 7.466, 20.094], [7.336, 2.32, 16.247], [5.2, 8.935, 15.141], [7.548, 7.0, 17.66], [7.175, 6.182, 16.919], [10.302, 7.123, 17.452], [4.705, 9.441, 14.233], [0.563, 2.414, 17.181], [8.785, 9.489, 19.056], [0.606, 7.945, 17.335], [9.444, 9.7, 15.572], [8.936, 8.698, 15.304], [1.224, 1.702, 16.26], [2.072, 4.644, 19.04], [4.388, 1.176, 17.214], [3.15, 10.19, 18.777], [8.091, 2.806, 15.355], [2.778, 3.614, 12.971], [10.232, 3.636, 14.933], [4.092, 4.814, 14.886], [6.818, 5.36, 16.205], [1.409, 8.767, 17.199], [7.691, 2.485, 17.497], [9.098, 4.395, 19.045]]}, "structure_after_r2SCAN": {"cell_angstrom": [10.5, 10.5, 30.0], "elements": "O O Si O O O O Si O O O Si O O O Si O Si Si O O O O O O O Si O Si Si O O O Si O O Si O Si O Si O O O O Si O O Si O Si O O O O Si O O Si O O Si Si O O Si Si O Si Si O O O Hf O Hf O Hf Hf Hf Hf Hf O O O O O Hf O O O O O O O Hf O Hf O Hf O Hf O O Hf O Hf O Hf O O O Hf O O O O Hf O O O O O Hf O Hf Hf O O O Hf O Hf O O O O Hf O Hf O O O O C C O C O O O O C O C C O Dy O O O Dy O O O O O", "tags": "01110110011110011111010011011001010100000110011000001100011110110000110111122212122222121112121122212221112212111122212212121121121111112222212111111111111111111111111", "positions_angstrom": [[8.967, 6.445, 8.231], [9.933, 0.011, 12.696], [2.276, 2.826, 11.621], [5.037, 6.713, 9.832], [9.405, 0.626, 8.117], [8.41, 6.234, 12.477], [9.324, 4.912, 10.383], [9.169, 3.607, 6.362], [5.308, 5.463, 5.403], [5.501, 3.024, 13.105], [7.923, 8.931, 12.597], [7.577, 7.494, 11.925], [3.502, 7.766, 11.664], [7.286, 8.563, 7.994], [1.901, 3.538, 7.644], [0.765, 0.379, 11.863], [8.392, 0.072, 10.545], [2.044, 4.379, 9.011], [9.622, 10.347, 9.495], [2.828, 9.469, 9.732], [4.008, 9.13, 7.483], [3.638, 4.696, 9.164], [6.119, 5.39, 7.835], [0.86, 5.498, 8.904], [4.629, 10.211, 11.428], [7.474, 1.111, 12.788], [3.455, 10.267, 8.479], [7.807, 3.675, 12.033], [3.253, 9.316, 11.288], [6.698, 5.622, 6.284], [3.082, 10.198, 5.321], [0.445, 0.348, 10.272], [2.336, 0.606, 7.655], [8.383, -0.079, 12.171], [7.866, 4.524, 5.936], [1.096, 1.918, 12.257], [9.377, 0.523, 6.49], [7.292, 7.122, 5.928], [1.704, 3.716, 6.041], [3.676, 7.601, 5.188], [1.979, 0.696, 6.06], [2.01, 9.893, 12.166], [6.004, 7.32, 12.234], [3.804, 6.419, 7.368], [4.608, 0.813, 9.002], [4.366, 4.19, 13.211], [6.097, 1.977, 10.822], [8.884, 2.026, 6.037], [8.414, 7.812, 8.905], [9.402, 3.874, 7.947], [4.685, 5.792, 8.559], [0.396, 0.261, 5.912], [1.656, 3.62, 10.382], [1.974, 4.168, 16.307], [2.661, 4.949, 5.478], [9.754, 5.168, 8.852], [0.123, 4.007, 5.679], [10.25, 4.378, 12.923], [6.768, 2.48, 12.226], [4.495, 5.272, 12.012], [7.755, 7.55, 10.333], [7.172, 8.71, 6.36], [9.026, 4.779, 11.985], [3.483, 1.959, 11.057], [8.358, 9.813, 5.991], [4.127, 9.036, 5.867], [3.829, 6.07, 5.785], [2.122, 2.226, 5.484], [4.742, 6.745, 11.427], [4.768, 1.119, 10.585], [5.762, 9.239, 5.694], [9.707, 8.771, 9.124], [8.661, 4.041, 20.776], [8.668, 2.745, 19.034], [5.162, 1.471, 20.672], [5.13, 9.132, 22.878], [1.629, 5.251, 24.358], [3.377, 1.296, 23.982], [5.0, 8.011, 18.48], [8.626, 3.888, 22.888], [7.062, 5.393, 20.284], [3.379, 6.548, 23.986], [10.368, 5.298, 22.407], [8.63, 7.696, 24.413], [10.366, 0.048, 22.395], [1.628, 7.694, 24.409], [5.188, 9.393, 20.779], [1.628, 3.885, 22.884], [8.466, 9.242, 20.728], [4.541, 6.535, 17.149], [8.554, 1.233, 20.329], [6.881, 8.018, 22.598], [7.433, 1.33, 15.715], [3.377, 5.297, 22.403], [1.398, 6.548, 20.066], [3.098, 5.582, 20.341], [8.626, 2.443, 24.411], [8.628, 9.134, 22.879], [10.375, 2.772, 22.595], [10.459, 5.272, 20.284], [10.377, 8.018, 22.595], [1.627, 9.133, 22.88], [8.622, 0.001, 24.353], [1.605, 4.018, 20.72], [8.382, 8.215, 19.019], [5.498, 8.936, 15.855], [10.374, 1.298, 23.981], [6.876, 2.772, 22.597], [3.542, 0.114, 20.207], [6.879, 5.3, 22.405], [6.608, 1.622, 18.692], [9.863, 8.039, 14.772], [1.62, 2.962, 18.412], [3.139, 1.928, 19.349], [5.13, -0.002, 24.352], [3.38, 2.769, 22.592], [1.628, 2.441, 24.404], [10.32, -0.007, 20.146], [6.875, 0.049, 22.393], [5.128, 7.693, 24.409], [4.862, 2.986, 17.164], [3.378, 8.018, 22.594], [6.569, 7.001, 19.241], [6.88, 6.547, 23.991], [6.849, 9.451, 18.482], [5.026, 2.945, 19.247], [6.876, 1.294, 23.982], [7.004, 4.074, 18.837], [5.128, 4.435, 20.688], [1.62, 0.001, 24.351], [6.74, 0.205, 20.24], [10.78, 1.665, 19.202], [3.882, 4.715, 16.623], [8.856, 6.504, 19.998], [3.65, 0.698, 15.95], [1.681, 9.829, 20.649], [8.625, 5.251, 24.369], [10.377, 6.549, 23.991], [5.125, 2.441, 24.411], [5.128, 3.885, 22.886], [3.375, 0.046, 22.399], [2.017, 1.506, 14.716], [5.128, 5.251, 24.36], [3.938, 7.233, 19.839], [8.516, 1.98, 15.901], [4.755, 9.009, 14.936], [8.026, 7.163, 16.852], [7.798, 6.216, 16.205], [10.723, 6.81, 17.437], [4.057, 9.098, 14.03], [1.843, 1.59, 16.922], [9.967, 9.289, 18.615], [1.123, 7.541, 17.47], [10.375, 10.138, 15.641], [10.118, 9.097, 15.19], [2.515, 1.258, 15.862], [3.3, 4.413, 18.679], [5.623, 0.784, 16.941], [4.257, 9.963, 18.419], [9.253, 2.407, 14.957], [2.817, 3.633, 12.933], [11.247, 3.316, 14.531], [4.371, 4.794, 14.679], [7.576, 5.295, 15.555], [2.058, 8.225, 17.429], [8.903, 2.22, 17.119], [10.317, 4.098, 18.647]]}, "notes_on_the_results": {"known_limit": "Where our DFT code holds a lanthanide's 4f shell in the core, it uses pslibrary's PAW files with an added f projector. That projector was set by agreement with VASP, so a repeat in VASP isn't wholly independent. "}, "run_times": ["melt and quench of 2 cells with the learned potential PET-MAD, 64 runs (167 atoms): 2,157 to 5,094 s each on 4 vCPUs (AMD EPYC, Intel Xeon).", "r²SCAN relaxation in our DFT code, 122 runs (167 atoms): 182 to 1,385 s each on 16 vCPUs (AMD EPYC, Intel Xeon).", "HSE06 single point in our DFT code, 4 runs (167 atoms): 470 to 719 s each on 16 vCPUs (AMD EPYC).", "r²SCAN relaxation in our DFT code (167 atoms): 643 s on 16 vCPUs (AMD EPYC)."]}